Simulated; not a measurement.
{"step": "Ni(tmeda)Cl2* + AlI2* → Ni(tmeda)Cl* + AlClI2*", "abbreviations": {"tmeda": "tetramethylethylenediamine, C6H16N2"}, "face": "NiAl(110)", "about": "Part of a network of reactions for the thermal atomic layer deposition of NiAl on itself. The slab was cut from the crystal at rev-vdW-DF2's lattice (a = 2.881 Å), and is 6.2 Å thick, with its lowest 50% of atoms held and Al and Ni outermost. In rev-vdW-DF2 it had the lowest surface energy of 8 endings of 5 low-index faces that aren't polar, each in its smallest cell, at chemical potentials midway between those of the film's equilibria with its two neighbouring solids. In rev-vdW-DF2's tests of this slab with Cl, CO and an adatom, a finer k-mesh than the energies' moved an energy of adsorption by up to 0.02 eV (1.2%), a wider cell (where the site was the same) by 0.01 eV (1.1%), and more held layers by 0.04 eV (2.9%), where the percentages are of those energies' mean size.", "method": "Plane-wave PAW DFT in our DFT code. rev-vdW-DF2 made the structures and vibrations, from starts that learned potentials proposed, and r²SCAN+rVV10, optB88-vdW and RPBE are single points on those structures. optB88-vdW is close kin to rev-vdW-DF2, so their agreement shows little, and RPBE has no dispersion, so it binds large fragments too weakly. A star marks what is adsorbed. Each fragment is alone in its cell on a clean face, where a film that grows is crowded and rough. Energies are electronic, with no zero-point energy unless they say so. The slab is Al56Ni56, with its lowest 56 atoms held, in a cell of 1.64 nm² by 25 Å, with a dipole correction. Its k-mesh is 2×2 shifted for structures and 3×3 for energies, which are extrapolated from a Gaussian smearing of 0.2 eV. Each energy had a search for lower electronic states. rev-vdW-DF2's also tested for a magnet, and the other methods have spin only where it found one. Wavenumbers are with the slab held still, so by the reduced mass the stretch of a bond to one of its atoms is too low, by up to about half where that atom is much the lighter. Reactants and products are each at their lowest found, and apart, from runs that aren't among those timed here. For a metal complex that any cycle doses, a whole silane, H2, O2, O3 and N2O, that is only among the forms in which it lands from the gas. Atoms count as bonded within 1.22 times the sum of their covalent radii plus 0.1 Å, and hollows of different stacking aren't told apart.", "search": "The learned potential PET-MAD began 36 scans and 80 guesses with the bonds half made, and refined the lowest, which it also tried at 24 other places. Another learned potential climbed from 32 copies of the lowest tops. DFT tried 4 of the lowest paths, and a lower one may exist. Moves between sites and conformers are taken to be faster than the step. One calculator jumped between all these structures, which is the likely cause of any warning on its trajectory's energy.", "known_errors": ["Against 15 barriers of small molecules on Ru, Rh, Ir and NiAl, derived from measurements (three are those of functionals that match molecular beams, one of them RPBE), the mean absolute error was 0.41 eV (46% of the mean size) in rev-vdW-DF2, 0.50 (55%) in r²SCAN+rVV10, 0.35 (39%) in optB88-vdW and 0.16 (18%) in RPBE. On average rev-vdW-DF2 put the 7 from the gas 0.56 eV (77%) too low, the 5 splittings on the surface 0.29 eV (31%) too low and the 3 recombinations 0.28 eV (22%) too high. In rev-vdW-DF2, 29 differences between them of over 0.2 eV (0.87 on average) were 58% off, and 86% had the right sign. So rev-vdW-DF2 missed our pass mark (0.2 eV and 25%, with differences under 50% off and 85% right in sign). RPBE met it. Trends between faces are barely tested. No measured case had a halogen, a precursor or a large ligand, or was on Mo or a silicide.", "In all 26 whole reactions that were checked against tabulated enthalpies (of metal halides, carbonyls and RuO₄), all four methods put the way from the gaseous precursor to the film too far uphill, by a mean 1.6 to 1.9 eV a molecule (47% to 57% of the mean size). Their spread doesn't show this error, and how it's shared among the steps is unknown.", "A random 162 steps were searched again on PET-MAD alone, about three times as hard and from another seed. In rev-vdW-DF2 its top was over 0.1 eV lower (about 14% of a typical barrier) in 24, and that much higher in 11. Only 10 of the lower ones were converged saddles that lead to the products, and those were at most 0.5 eV lower.", "As a test of the program alone, VASP made r²SCAN+rVV10 single points on the same structures for 1099 steps of smaller fragments without spin. Its barriers differed from our DFT code's by a mean 0.004 eV (0.6% of their mean size), and by at most 0.03."], "outcome": "The top is a saddle that was converged on DFT's forces, with a negative curvature along its mode. DFT relaxations from its two sides gave the structures before and after it. Those could stop at 0.05 eV/Å, so either may be a shelf and no true minimum.", "top_above_the_reactants_eV": {"rev-vdW-DF2": 0.02, "r²SCAN+rVV10": 0.08, "optB88-vdW": -0.03, "RPBE": 0.21, "range": "0.24 eV, of values near zero (0.11 eV without RPBE)"}, "reaction_energy_eV": {"rev-vdW-DF2": -1.24, "r²SCAN+rVV10": -0.87, "optB88-vdW": -1.2, "RPBE": -0.85, "range": "0.39 eV, 38% of their mean size (0.37 eV without RPBE)", "signs": "agree"}, "rates": {"about": "By transition-state theory, at kT/h over the highest in free energy of the top and the two sides, with no tunnelling, diffusion or count of equivalent paths. Where two fragments meet, a constant is per site, and is to be multiplied by both coverages. The adsorbate's atoms vibrate harmonically on a rigid slab, with imaginary modes and those under 50 cm⁻¹ raised to that, which understates the entropy of what is loosely bound.", "°C": [200, 300, 400], "forward": {"rev-vdW-DF2_zero_point_change_to_the_top_eV": -0.01, "rev-vdW-DF2_prefactor_over_the_top_at_300_°C_per_s": "4.2e+12", "log10_rate_constant_per_s": {"rev-vdW-DF2": [12.5, 12.5, 12.6], "r²SCAN+rVV10": [11.9, 12.1, 12.2], "optB88-vdW": [13.0, 13.0, 13.0], "RPBE": [10.5, 10.9, 11.2], "range": [2.5, 2.1, 1.8], "range_without_RPBE": [1.1, 0.9, 0.8]}}, "backward": {"rev-vdW-DF2_zero_point_change_to_the_top_eV": -0.01, "rev-vdW-DF2_prefactor_over_the_top_at_300_°C_per_s": "1.3e+13", "log10_rate_constant_per_s": {"rev-vdW-DF2": [-0.2, 2.2, 3.8], "r²SCAN+rVV10": [3.2, 5.0, 6.2], "optB88-vdW": [0.8, 3.0, 4.6], "RPBE": [2.0, 4.0, 5.4], "range": [3.4, 2.8, 2.4], "range_without_RPBE": [3.4, 2.8, 2.4]}}}, "in_rev-vdW-DF2": {"apart": {"Ni(tmeda)Cl2*": "Cl to 1 Al and 1 Ni; Cl to 1 Al", "AlI2*": "Al to 2 Al and 2 Ni", "AlClI2*": "Al to 2 Al and 1 Ni; Cl to 1 Al; I to 1 Al; I to 1 Ni", "Ni(tmeda)Cl*": "Ni to 2 Al and 2 Ni; N to 1 Al; Cl to 1 Ni"}, "along_the_path": {"before": {"eV_against_the_top_on_the_structures_mesh": -0.09, "parting_Ni1–Cl27_Å": 2.34, "forming_Cl27–Al28_Å": 3.83, "bonded": "Ni to 1 Al; Cl to 1 Al and 1 Ni; Cl to 1 Al; Al to 2 Al and 2 Ni"}, "top": {"eV_against_the_top_on_the_structures_mesh": 0.0, "parting_Ni1–Cl27_Å": 2.42, "forming_Cl27–Al28_Å": 3.05, "bonded": "Ni to 1 Al; Cl to 1 Al and 1 Ni; Cl to 1 Al; Al to 2 Al and 1 Ni"}, "after": {"eV_against_the_top_on_the_structures_mesh": -1.47, "parting_Ni1–Cl27_Å": 5.09, "forming_Cl27–Al28_Å": 2.25, "bonded": "Ni to 2 Al and 1 Ni; Cl to 1 Al and 1 Ni; Cl to 1 Al; Al to 1 Ni; I to 1 Al"}}, "at_the_top": {"bonds_to_the_slab_Å": {"Ni1–Al(s)": [2.95], "Cl26–Ni(s)": [2.37], "Cl26–Al(s)": [2.72], "Cl27–Al(s)": [2.35], "Al28–Ni(s)": [2.29], "Al28–Al(s)": [3.02, 3.03]}, "own_bonds_Å": {"Ni1–N6": 2.17, "C2–N6": 1.48, "N6–C7": 1.48, "N6–C11": 1.48, "C11–C14": 1.51, "Ni1–N17": 2.07, "C14–N17": 1.48, "N17–C18": 1.49, "N17–C22": 1.48, "Ni1–Cl26": 2.3, "Ni1–Cl27": 2.42, "Al28–I29": 2.58, "Al28–I30": 2.58}, "bader_charge_e": -0.3, "bader_charges_e": {"Ni1": 0.58, "C2": 0.29, "N6": -0.94, "C7": 0.3, "C11": 0.31, "C14": 0.31, "N17": -0.94, "C18": 0.29, "C22": 0.28, "Cl26": -0.63, "Cl27": -0.76, "Al28": 1.73, "I29": -0.71, "I30": -0.69}, "work_function_eV": {"clean": 4.87, "with_it": 3.87}, "d_band_centre_of_the_bonded_atoms_when_clean_eV": -1.54, "moment_of_the_cell_μB": 1.05, "largest_move_of_a_slab_atom_Å": 0.14, "wavenumbers_cm-1": "51i 15 23 25 35 42 44 49 53 57 67 76 96 103 114 125 139 158 169 186 198 204 214 222 243 248 274 284 291 296 308 348 367 396 429 443 462 477 584 762 788 921 937 983 994 1004 1031 1046 1078 1080 1109 1143 1166 1193 1222 1225 1263 1270 1335 1367 1384 1389 1409 1416 1418 1420 1424 1429 1439 1444 1444 1446 1452 1465 2883 2888 2894 2901 2902 2923 2967 2984 2992 3000 3001 3014 3029 3031 3051 3056", "structure_Å": "Ni1 0.00 0.00 2.87; C2 1.45 2.64 3.27; H3 2.31 2.19 2.77; H4 1.79 3.48 3.90; H5 0.77 3.01 2.50; N6 0.75 1.63 4.10; C7 -0.33 2.29 4.85; H8 -1.00 2.82 4.15; H9 -0.92 1.54 5.40; H10 0.09 3.02 5.56; C11 1.71 1.01 5.04; H12 2.47 1.75 5.36; H13 1.16 0.70 5.94; C14 2.38 -0.19 4.40; H15 3.07 -0.68 5.11; H16 2.97 0.11 3.52; N17 1.35 -1.15 3.93; C18 0.61 -1.74 5.07; H19 -0.01 -2.57 4.71; H20 1.32 -2.12 5.83; H21 -0.06 -1.00 5.54; C22 2.03 -2.25 3.22; H23 1.29 -2.93 2.78; H24 2.67 -2.83 3.92; H25 2.66 -1.84 2.42; Cl26 -1.69 1.33 2.06; Cl27 -1.42 -1.92 2.49; Al28 -2.01 -4.87 2.00; I29 -0.27 -5.81 3.66; I30 -4.19 -4.51 3.33; Al(s) 0.95 -0.30 0.09; Al(s) -1.44 3.06 -0.02; Ni(s) -1.44 0.52 -0.16; Al(s) -1.47 -2.03 0.14; Al(s) -3.85 -3.62 -0.04; Al(s) -1.44 -7.03 -0.04; Ni(s) -1.49 -4.52 -0.20"}}, "notes": ["Ni(tmeda)Cl2* is taken as it lands from the gas, with no full bond from its Ni to the slab. A form with one may be much lower, and may be the one in which it lands on another face.", "Whatever has over nine atoms other than H is in a wider cell than the rest. Each energy is taken against its own cell's clean slab.", "Past the top further bonds part, to give Ni(tmeda)* + AlClI2* + Cl*, so the path doesn't end at the equation's products, and any backward rate follows only from detailed balance.", "In optB88-vdW the top lies below the reactants or the products, so the barrier is only the rise to the higher of those."], "doubts": ["Some of these results are doubtful; see the notes after them."], "notes_on_the_results": {"doubts": ["AlClI2* has a pose 0.20 eV lower in rev-vdW-DF2 that counts as broken, though its Al–I distance is only 3.44 Å, so its energy depends on where a bond is taken to end."]}, "run_times": ["a search for a fragment's poses with the learned potential PET-MAD (139 atoms): 612 s on 16 vCPUs (AMD EPYC).", "a search for a step's saddles with the learned potential PET-MAD (142 atoms): 6,403 s on 16 vCPUs (Intel Xeon).", "rev-vdW-DF2 search for a saddle and its ends in our DFT code, with the learned potential PET-MAD choosing the steps, 2 runs (142 atoms): 5,704 to 9,714 s each on 16 vCPUs (AMD EPYC, Intel Xeon).", "rev-vdW-DF2 relaxation of a slab in our DFT code (112 atoms): 39 s on 16 vCPUs (AMD EPYC).", "rev-vdW-DF2 single point on a slab in our DFT code, with a search for lower electronic states, 2 runs (112 atoms): 30 to 340 s each on 16 vCPUs (AMD EPYC).", "r²SCAN+rVV10 single point on a slab in our DFT code, with a search for lower electronic states (112 atoms): 181 s on 16 vCPUs (AMD EPYC).", "optB88-vdW single point on a slab in our DFT code, with a search for lower electronic states (112 atoms): 49 s on 16 vCPUs (AMD EPYC).", "RPBE single point on a slab in our DFT code, with a search for lower electronic states (112 atoms): 39 s on 16 vCPUs (AMD EPYC).", "searches for saddles and their ends with a learned potential, and not DFT (142 atoms): 40 s on one shared H100.", "rev-vdW-DF2 single point on a slab in our DFT code, with a search for lower electronic states (142 atoms): 322 s on 32 vCPUs (Intel Xeon).", "r²SCAN+rVV10 single point on a slab in our DFT code, with a search for lower electronic states (142 atoms): 300 s on 32 vCPUs (Intel Xeon).", "optB88-vdW single point on a slab in our DFT code, with a search for lower electronic states (142 atoms): 919 s on 32 vCPUs (Intel Xeon).", "RPBE single point on a slab in our DFT code, with a search for lower electronic states (142 atoms): 176 s on 32 vCPUs (Intel Xeon).", "rev-vdW-DF2 force constants of an adsorbate by finite differences in our DFT code, 5 runs (142 atoms): 1,540 to 5,509 s each on 16 vCPUs (AMD EPYC, Intel Xeon)."]}